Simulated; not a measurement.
{"material": "R-3c LaCuO₃(01-12) on P4/nmm ZrS(001)", "family": "joints between two conductors", "design": {"substrate": "ZrS", "film": "LaCuO3", "fit": 1}, "method": "One abrupt interface between two stoichiometric slabs in vacuum, at 0 K, with the film strained to the substrate. Indices are on the axes of each space group's standard setting. Each crystal was relaxed beforehand in r²SCAN+rVV10 in VASP. The learned potential PET-MAD ranked its faces and endings, and with D3 chose the arrangement, and but for magnetic metals and some other magnets set the film's thinning and inner displacements and each slab's far face, which DFT holds as they are. r²SCAN+rVV10 in our DFT code (PAW, 480 eV, dipole correction) relaxed up to 6 Å on each side of the interface, and the same atoms of each slab alone, for up to three pairs of endings. The values are those of the pair with the highest work of separation less the cost of its two cuts, which is the potential's less what the bare slabs gain in DFT.", "check_against_measurements": {"summary": "The works were compared with published values for 30 pairs. The 6 pairs of solid elements, whose values rest on estimated surface energies, were 0.27 J/m² off (root mean square), but the 24 of a metal on a carbide, nitride or boride, mostly measured as liquid drops and then raised by 28% (the median by which the solid metals' calculated surface energies exceed their liquids' measured surface tensions), were 1.3 J/m² too high on average, and their differences hardly beat predicting none (1.15 against 1.26 J/m²). The work functions of 41 faces, nearly all of elements, were 0.31 eV off, and 0.11 eV too low on average. Works between other compounds, and the distance, are unchecked. About a fifth of the library was added after this comparison: most of its magnets, ordered alloys and semimetals, every crystal of over 24 atoms, and those with Pr, Nd or a noble gas.", "properties": {"work of separation": {"bar": "missed, with an error in a change of 1.18 J/m², against a bar of 0.45 and 1.44 for predicting no change", "least_change_taken_as_resolved": "1.45 J/m²"}, "contact potential": {"bar": "missed, with an error in a change of 0.41 eV, against a bar of 0.30 and 0.82 for predicting no change", "least_change_taken_as_resolved": "0.45 eV"}}}, "warnings": ["Nothing tests how far the two crystals would react in time, or whether this interface could be grown. Other faces, endings or oxygen contents can give very different values."], "caution": "Some of these results are doubtful; see the notes after them.", "substrate": {"formula": "ZrS", "space_group": "P4/nmm", "lattice_lengths_A": [3.592, 3.592, 5.526], "face": "(001)", "cells_in_the_ending": 1, "outer_planes_before_relaxing": "S, Zr at 0.6 Å, Zr at 2.7 Å", "on_the_relaxed_bare_face": "each element's outermost atom lies at a depth of 0.0 Å for S and 0.6 Å for Zr", "bare_work_function_eV": 3.27}, "film": {"formula": "LaCuO3", "space_group": "R-3c", "lattice_lengths_A": [5.47, 5.47, 13.144], "face": "(01-12)", "cells_in_the_ending": 1, "outer_planes_before_relaxing": "La₂O₂, Cu₂O₂ at 1.8 Å, O₂ at 2.1 Å", "on_the_relaxed_bare_face": "each element's outermost atom lies at a depth of 0.0 Å for O, 0.5 Å for La and 2.1 Å for Cu", "note": "The lattice lengths are the unstrained crystal's, and the bare levels the strained film's.", "bare_work_function_eV": 3.48}, "fit": "4 cells of LaCuO₃(01-12) on 9 of ZrS(001), with [2-1-10] along [100], in 116.1 Å² and 228 atoms; the film is strained by −0.2% and −1.5% in the plane and +1.0% along its normal", "values": {"work_of_separation_J_per_m2": 1.73, "shortest_distance_across_A": 1.85, "contact_potential_eV": 0.21}, "standard_errors": {}, "definitions": {"work_of_separation_J_per_m2": "The energy to part the interface into two relaxed slabs, with the film still strained.", "shortest_distance_across_A": "The shortest distance between an atom of the substrate and one of the film.", "contact_potential_eV": "The film's work function less the substrate's, on the bare faces that join."}, "search": ["the learned potential PET-MAD, with D3's dispersion, relaxed 32 placings of 2 pairs of endings, and has a work of separation of 1.55 J/m² for this one", "ZrS ends, before relaxing and in one cell of its face, in S, Zr at 0.6 Å, Zr at 2.7 Å", "LaCuO₃ ends, before relaxing and in one cell of its face, in La₂O₂, Cu₂O₂ at 1.8 Å, O₂ at 2.1 Å"], "other_endings": [], "bonding": "shortest distance across 1.85 Å (O–Zr, the film's atom first); contacts within 1.17 times their covalent radii and 0.7 Å of both atoms' shortest: O–Zr 4.3 per nm² at 1.85–1.96 Å, La–S 3.4 per nm² at 3.38–3.45 Å, La–Zr 3.4 per nm² at 3.91–4.00 Å", "structure": {"cell_A": [[10.776, 0.0, 0.0], [0.0, 10.776, 0.0], [0.0, 0.0, 40.32]], "symbols": "S Zr Zr S S Zr Zr S S Zr Zr S S Zr Zr S S Zr Zr S S Zr Zr S S Zr Zr S S Zr Zr S S Zr Zr S S Zr Zr S S Zr Zr S S Zr Zr S S Zr Zr S S Zr Zr S S Zr Zr S S Zr Zr S S Zr Zr S S Zr Zr S S Zr Zr S S Zr Zr S S Zr Zr S S Zr Zr S S Zr Zr S S Zr Zr S S Zr Zr S S Zr Zr S S Zr Zr S O O Cu Cu O O La La O O O O Cu Cu O O La La O O O O Cu Cu O O La La O O O O Cu Cu O O La La O O O O Cu Cu O O La La O O O O Cu Cu O O La La O O O O Cu Cu O O La La O O O O Cu Cu O O La La O O O O Cu Cu O O La La O O O O Cu Cu O O La La O O O O Cu Cu O O La La O O O O Cu Cu O O La La O O", "substrate_atoms": 108, "positions_from_the_learned_potential_A": [[1.79, 10.77, 6.51], [10.77, 1.79, 7.23], [1.8, 10.77, 9.17], [0.0, 1.79, 9.88], [1.8, 0.0, 12.2], [0.0, 1.8, 12.83], [1.8, 0.0, 14.89], [0.0, 1.8, 15.52], [1.79, 0.0, 17.76], [0.04, 1.8, 18.51], [1.82, 0.0, 20.36], [0.01, 1.66, 21.16], [1.79, 3.58, 6.51], [10.77, 5.38, 7.23], [1.8, 3.58, 9.17], [0.0, 5.38, 9.88], [1.8, 3.59, 12.2], [0.0, 5.39, 12.83], [1.8, 3.59, 14.89], [0.0, 5.39, 15.52], [1.79, 3.63, 17.82], [0.06, 5.39, 18.68], [1.82, 3.59, 20.94], [0.03, 5.4, 21.3], [1.79, 7.17, 6.51], [10.77, 8.97, 7.23], [1.8, 7.17, 9.17], [0.0, 8.97, 9.88], [1.8, 7.18, 12.2], [0.0, 8.98, 12.83], [1.8, 7.18, 14.89], [0.0, 8.98, 15.52], [1.79, 7.16, 17.82], [0.04, 8.98, 18.51], [1.82, 7.21, 20.96], [0.01, 9.12, 21.16], [5.38, 10.77, 6.51], [3.59, 1.79, 7.23], [5.39, 10.77, 9.17], [3.59, 1.79, 9.88], [5.39, 0.0, 12.2], [3.59, 1.8, 12.83], [5.39, 0.0, 14.89], [3.59, 1.8, 15.52], [5.37, 0.0, 17.79], [3.58, 1.82, 18.42], [5.49, 0.03, 21.29], [3.65, 1.76, 21.05], [5.38, 3.58, 6.51], [3.59, 5.38, 7.23], [5.39, 3.58, 9.17], [3.59, 5.38, 9.88], [5.39, 3.59, 12.2], [3.59, 5.39, 12.83], [5.39, 3.59, 14.89], [3.59, 5.39, 15.52], [5.37, 3.63, 17.76], [3.59, 5.4, 18.55], [5.38, 3.59, 20.35], [3.76, 5.4, 21.23], [5.38, 7.17, 6.51], [3.59, 8.97, 7.23], [5.39, 7.17, 9.17], [3.59, 8.97, 9.88], [5.39, 7.18, 12.2], [3.59, 8.98, 12.83], [5.39, 7.18, 14.89], [3.59, 8.98, 15.52], [5.37, 7.17, 17.76], [3.57, 8.96, 18.44], [5.38, 7.21, 20.34], [3.66, 9.05, 21.09], [8.97, 10.77, 6.51], [7.18, 1.79, 7.23], [8.98, 10.77, 9.17], [7.18, 1.79, 9.88], [8.98, 0.0, 12.2], [7.18, 1.8, 12.83], [8.98, 0.0, 14.89], [7.18, 1.8, 15.52], [9.04, 0.01, 17.76], [7.21, 1.83, 18.28], [8.98, 0.0, 20.33], [7.2, 1.82, 20.86], [8.97, 3.58, 6.51], [7.18, 5.38, 7.23], [8.98, 3.58, 9.17], [7.18, 5.38, 9.88], [8.98, 3.59, 12.2], [7.18, 5.39, 12.83], [8.98, 3.59, 14.89], [7.18, 5.39, 15.52], [9.04, 3.64, 17.95], [7.16, 5.39, 18.44], [9.02, 3.61, 20.94], [7.1, 5.4, 21.05], [8.97, 7.17, 6.51], [7.18, 8.97, 7.23], [8.98, 7.17, 9.17], [7.18, 8.97, 9.88], [8.98, 7.18, 12.2], [7.18, 8.98, 12.83], [8.98, 7.18, 14.89], [7.18, 8.98, 15.52], [9.04, 7.15, 17.95], [7.21, 8.97, 18.31], [9.02, 7.19, 20.96], [7.19, 8.99, 20.9], [6.7, 1.38, 33.6], [6.74, 4.07, 33.61], [8.06, 2.71, 33.81], [5.37, 0.02, 33.81], [9.42, 4.05, 33.53], [9.41, 1.35, 33.53], [8.06, 0.02, 31.93], [5.37, 2.72, 31.93], [5.49, 10.77, 31.69], [7.95, 2.69, 31.69], [9.22, 4.22, 29.92], [9.6, 1.53, 29.92], [5.36, 10.77, 29.84], [8.07, 2.69, 29.84], [6.87, 1.18, 29.65], [6.57, 3.88, 29.64], [5.37, 2.63, 28.05], [8.09, 10.71, 28.06], [8.22, 2.62, 27.95], [10.59, 0.01, 27.81], [6.69, 1.34, 25.53], [6.72, 3.95, 25.93], [8.03, 2.63, 25.94], [5.26, 10.72, 25.76], [9.36, 3.96, 25.88], [9.32, 1.34, 25.63], [8.15, 10.75, 24.17], [5.44, 2.83, 24.17], [5.72, 0.12, 23.12], [8.77, 3.4, 22.9], [1.31, 1.38, 33.6], [1.35, 4.07, 33.61], [2.68, 2.71, 33.81], [10.76, 0.02, 33.81], [4.03, 4.05, 33.53], [4.02, 1.35, 33.53], [2.67, 0.02, 31.93], [10.76, 2.72, 31.93], [0.1, 10.77, 31.69], [2.56, 2.69, 31.69], [3.84, 4.22, 29.92], [4.21, 1.53, 29.92], [10.75, 10.77, 29.84], [2.68, 2.69, 29.84], [1.48, 1.18, 29.65], [1.18, 3.88, 29.64], [10.74, 2.64, 28.01], [2.65, 10.7, 28.05], [2.91, 2.63, 27.92], [5.19, 10.76, 27.79], [1.35, 1.36, 25.81], [1.38, 3.98, 26.02], [2.71, 2.63, 25.89], [10.72, 10.74, 25.87], [4.0, 3.95, 25.58], [3.94, 1.35, 25.19], [2.39, 10.75, 24.13], [10.75, 2.81, 24.25], [10.77, 10.67, 23.84], [1.95, 3.39, 22.9], [6.7, 6.76, 33.6], [6.74, 9.46, 33.61], [8.06, 8.1, 33.81], [5.37, 5.4, 33.81], [9.42, 9.43, 33.53], [9.41, 6.74, 33.53], [8.06, 5.41, 31.93], [5.37, 8.1, 31.93], [5.49, 5.38, 31.69], [7.95, 8.08, 31.69], [9.22, 9.61, 29.92], [9.6, 6.92, 29.92], [5.36, 5.38, 29.84], [8.07, 8.07, 29.84], [6.87, 6.57, 29.65], [6.57, 9.27, 29.64], [5.37, 7.99, 28.06], [8.06, 5.31, 28.01], [8.2, 8.14, 27.95], [10.59, 5.37, 27.89], [6.68, 6.79, 25.92], [6.69, 9.36, 25.42], [8.0, 8.08, 25.94], [5.35, 5.35, 25.87], [9.31, 9.38, 25.69], [9.32, 6.74, 25.89], [8.15, 5.36, 24.25], [5.43, 7.82, 24.14], [5.68, 5.34, 23.82], [8.77, 7.36, 22.92], [1.31, 6.76, 33.6], [1.35, 9.46, 33.61], [2.68, 8.1, 33.81], [10.76, 5.4, 33.81], [4.03, 9.43, 33.53], [4.02, 6.74, 33.53], [2.67, 5.41, 31.93], [10.76, 8.1, 31.93], [0.1, 5.38, 31.69], [2.56, 8.08, 31.69], [3.84, 9.61, 29.92], [4.21, 6.92, 29.92], [10.75, 5.38, 29.84], [2.68, 8.07, 29.84], [1.48, 6.57, 29.65], [1.18, 9.27, 29.64], [10.73, 8.01, 28.02], [2.66, 5.31, 28.02], [2.93, 8.12, 27.92], [5.17, 5.37, 27.82], [1.34, 6.79, 26.03], [1.4, 9.42, 25.88], [2.72, 8.09, 25.9], [10.73, 5.37, 26.01], [3.95, 9.34, 25.12], [3.97, 6.74, 25.58], [2.47, 5.36, 24.24], [10.74, 7.95, 24.27], [0.02, 5.37, 24.08], [1.95, 7.39, 22.93]], "relaxed_positions_A": [[1.79, 10.77, 6.51], [10.77, 1.79, 7.23], [1.8, 10.77, 9.17], [0.0, 1.79, 9.88], [1.8, 0.0, 12.2], [0.0, 1.8, 12.83], [1.8, 0.0, 14.89], [0.0, 1.8, 15.52], [1.81, 0.0, 17.72], [0.04, 1.8, 18.41], [1.82, -0.0, 20.3], [-0.01, 1.67, 21.07], [1.79, 3.58, 6.51], [10.77, 5.38, 7.23], [1.8, 3.58, 9.17], [0.0, 5.38, 9.88], [1.8, 3.59, 12.2], [0.0, 5.39, 12.83], [1.8, 3.59, 14.89], [0.0, 5.39, 15.52], [1.79, 3.63, 17.78], [0.05, 5.39, 18.6], [1.79, 3.6, 20.97], [0.05, 5.4, 21.23], [1.79, 7.17, 6.51], [10.77, 8.97, 7.23], [1.8, 7.17, 9.17], [0.0, 8.97, 9.88], [1.8, 7.18, 12.2], [0.0, 8.98, 12.83], [1.8, 7.18, 14.89], [0.0, 8.98, 15.52], [1.79, 7.16, 17.77], [0.04, 8.98, 18.42], [1.8, 7.2, 21.0], [-0.01, 9.1, 21.07], [5.38, 10.77, 6.51], [3.59, 1.79, 7.23], [5.39, 10.77, 9.17], [3.59, 1.79, 9.88], [5.39, 0.0, 12.2], [3.59, 1.8, 12.83], [5.39, 0.0, 14.89], [3.59, 1.8, 15.52], [5.37, -0.0, 17.75], [3.58, 1.84, 18.35], [5.5, 0.04, 21.21], [3.62, 1.76, 20.97], [5.38, 3.58, 6.51], [3.59, 5.38, 7.23], [5.39, 3.58, 9.17], [3.59, 5.38, 9.88], [5.39, 3.59, 12.2], [3.59, 5.39, 12.83], [5.39, 3.59, 14.89], [3.59, 5.39, 15.52], [5.38, 3.62, 17.73], [3.59, 5.4, 18.46], [5.38, 3.55, 20.31], [3.72, 5.39, 21.15], [5.38, 7.17, 6.51], [3.59, 8.97, 7.23], [5.39, 7.17, 9.17], [3.59, 8.97, 9.88], [5.39, 7.18, 12.2], [3.59, 8.98, 12.83], [5.39, 7.18, 14.89], [3.59, 8.98, 15.52], [5.38, 7.18, 17.73], [3.57, 8.95, 18.37], [5.38, 7.22, 20.3], [3.65, 9.04, 21.0], [8.97, 10.77, 6.51], [7.18, 1.79, 7.23], [8.98, 10.77, 9.17], [7.18, 1.79, 9.88], [8.98, 0.0, 12.2], [7.18, 1.8, 12.83], [8.98, 0.0, 14.89], [7.18, 1.8, 15.52], [9.03, 0.0, 17.74], [7.21, 1.81, 18.29], [8.92, -0.0, 20.31], [7.22, 1.85, 20.85], [8.97, 3.58, 6.51], [7.18, 5.38, 7.23], [8.98, 3.58, 9.17], [7.18, 5.38, 9.88], [8.98, 3.59, 12.2], [7.18, 5.39, 12.83], [8.98, 3.59, 14.89], [7.18, 5.39, 15.52], [9.02, 3.63, 17.89], [7.17, 5.4, 18.38], [9.04, 3.65, 20.95], [7.09, 5.39, 21.01], [8.97, 7.17, 6.51], [7.18, 8.97, 7.23], [8.98, 7.17, 9.17], [7.18, 8.97, 9.88], [8.98, 7.18, 12.2], [7.18, 8.98, 12.83], [8.98, 7.18, 14.89], [7.18, 8.98, 15.52], [9.03, 7.16, 17.88], [7.22, 8.97, 18.32], [9.03, 7.15, 20.96], [7.19, 8.95, 20.91], [6.69, 1.37, 33.68], [6.73, 4.07, 33.69], [8.06, 2.71, 33.89], [5.37, 0.01, 33.89], [9.41, 4.04, 33.61], [9.4, 1.35, 33.61], [8.06, 0.02, 32.01], [5.36, 2.71, 32.01], [5.48, 10.76, 31.77], [7.94, 2.69, 31.77], [9.22, 4.22, 29.99], [9.59, 1.52, 30.0], [5.36, 10.76, 29.92], [8.07, 2.68, 29.92], [6.87, 1.18, 29.73], [6.56, 3.88, 29.72], [5.36, 2.62, 28.13], [8.09, 10.7, 28.14], [8.21, 2.63, 28.02], [10.6, -0.01, 27.94], [6.68, 1.33, 25.58], [6.7, 3.95, 25.96], [8.01, 2.63, 25.97], [5.24, 10.72, 25.75], [9.34, 3.95, 25.9], [9.32, 1.33, 25.71], [8.17, 10.74, 24.24], [5.43, 2.85, 24.23], [5.72, 0.14, 23.05], [8.79, 3.42, 22.88], [1.31, 1.37, 33.68], [1.34, 4.07, 33.69], [2.67, 2.71, 33.89], [10.76, 0.01, 33.89], [4.03, 4.04, 33.61], [4.01, 1.35, 33.61], [2.67, 0.02, 32.01], [10.75, 2.71, 32.01], [0.1, 10.76, 31.77], [2.55, 2.69, 31.77], [3.83, 4.22, 29.99], [4.21, 1.52, 30.0], [10.74, 10.76, 29.92], [2.68, 2.68, 29.92], [1.48, 1.18, 29.73], [1.17, 3.88, 29.72], [10.74, 2.62, 28.08], [2.66, 10.69, 28.13], [2.89, 2.63, 27.99], [5.18, 10.76, 27.85], [1.33, 1.35, 25.86], [1.36, 3.97, 26.04], [2.69, 2.62, 25.92], [10.7, 10.74, 25.94], [3.98, 3.95, 25.64], [3.92, 1.34, 25.22], [2.34, 10.74, 24.18], [10.73, 2.8, 24.29], [10.73, 10.68, 23.78], [1.95, 3.37, 22.91], [6.69, 6.76, 33.68], [6.73, 9.46, 33.69], [8.06, 8.09, 33.89], [5.37, 5.4, 33.89], [9.41, 9.43, 33.61], [9.4, 6.74, 33.61], [8.06, 5.41, 32.01], [5.36, 8.1, 32.01], [5.48, 5.38, 31.77], [7.94, 8.08, 31.77], [9.22, 9.61, 29.99], [9.59, 6.91, 30.0], [5.36, 5.38, 29.92], [8.07, 8.07, 29.92], [6.87, 6.57, 29.73], [6.56, 9.26, 29.72], [5.36, 7.98, 28.14], [8.05, 5.3, 28.08], [8.2, 8.12, 28.02], [10.58, 5.37, 27.96], [6.67, 6.76, 25.96], [6.67, 9.35, 25.47], [7.99, 8.07, 25.97], [5.33, 5.34, 25.95], [9.31, 9.37, 25.76], [9.31, 6.74, 25.91], [8.13, 5.36, 24.29], [5.41, 7.79, 24.2], [5.65, 5.33, 23.76], [8.78, 7.33, 22.9], [1.31, 6.76, 33.68], [1.34, 9.46, 33.69], [2.67, 8.09, 33.89], [10.76, 5.4, 33.89], [4.03, 9.43, 33.61], [4.01, 6.74, 33.61], [2.67, 5.41, 32.01], [10.75, 8.1, 32.01], [0.1, 5.38, 31.77], [2.55, 8.08, 31.77], [3.83, 9.61, 29.99], [4.21, 6.91, 30.0], [10.74, 5.38, 29.92], [2.68, 8.07, 29.92], [1.48, 6.57, 29.73], [1.17, 9.26, 29.72], [10.73, 8.0, 28.09], [2.66, 5.3, 28.09], [2.9, 8.11, 27.99], [5.17, 5.36, 27.94], [1.34, 6.78, 26.05], [1.37, 9.41, 25.9], [2.7, 8.09, 25.92], [10.72, 5.36, 26.06], [3.93, 9.34, 25.13], [3.96, 6.73, 25.66], [2.46, 5.36, 24.28], [10.72, 7.95, 24.31], [0.02, 5.36, 24.11], [1.96, 7.4, 22.93]], "largest_force_eV_per_A": 0.044}, "notes_on_the_results": {"warnings": ["The joined cell has rearranged, moving an atom of O in LaCuO₃ by 1.8 Å, and another search could end elsewhere.", "The crystals have begun to react or mix, and the values include that. These atoms have lost at least half of their shortest bonds to their own crystal, and are bonded to the other: 5 O of LaCuO₃ (from Cu to Zr)."]}, "run_times": ["structure search with the learned potential PET-MAD and D3 (228 atoms): 928 s on 16 vCPUs (AMD EPYC).", "r²SCAN+rVV10 relaxation of a slab in our DFT code, 3 runs (108 to 228 atoms): 99 to 2,282 s each on 16 vCPUs (Intel Xeon).", "r²SCAN+rVV10 single point of a slab in our DFT code (228 atoms): 388 s on 60 vCPUs (AMD EPYC).", "r²SCAN+rVV10 single point of a slab in our DFT code, 2 runs (108 to 120 atoms): 151 to 248 s each on 16 vCPUs (Intel Xeon)."]}